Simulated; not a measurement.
{"material": "amorphous Si₈₁B₁₉ oxide", "nominal_atomic_percent": {"B": 6.54, "O": 65.58, "Si": 27.88}, "how_its_cells_were_made": "The learned potential PET-MAD-S 1.6 cooled 6 melts of about 99 atoms (starting temperature 4400 to 4500 K) at 120 K/ps, with its pressure corrected to DFT's, to 45% of their starting temperature, and then to 300 K in a few ps. VASP, in r²SCAN+rVV10 without spin, then relaxed each glass's atoms and volume at 0 K. Springs kept the hot anions from pairing. So fast a quench leaves more disorder than a real glass has, and the composition may really crystallise or unmix.", "caution": "Some of these results are doubtful; see the notes after them.", "cell": "Number 6 of 6. One cell's values scatter about the glass's.", "atoms_in_the_cell": {"B": 6, "O": 63, "Si": 27}, "structure": {"method": "A learned potential's quench, last relaxed in r²SCAN+rVV10 by our DFT code.", "cubic_cell_side_angstrom": 11.086, "positions_angstrom": {"B": [[7.14, 2.02, 2.09], [8.25, 8.56, 8.76], [0.58, 1.72, 8.94], [8.35, 5.82, 1.61], [2.97, 4.24, 9.9], [0.02, 1.36, 0.22]], "O": [[2.0, 4.73, 9.09], [3.3, 0.9, 3.26], [7.35, 9.19, 7.94], [7.18, 2.24, 8.1], [6.89, 3.03, 2.95], [2.15, 4.55, 6.5], [5.52, 7.39, 3.79], [6.63, 0.27, 6.46], [2.12, 9.77, 0.71], [4.89, 9.39, 6.96], [8.97, 1.23, 6.16], [9.78, 9.91, 5.52], [9.92, 3.06, 2.88], [8.42, 0.17, 3.73], [6.91, 8.95, 5.38], [6.52, 0.79, 2.17], [2.28, 7.71, 2.94], [10.81, 8.9, 1.3], [0.58, 2.28, 7.86], [5.78, 2.5, 10.51], [8.11, 2.2, 1.17], [10.49, 2.57, 0.34], [3.16, 2.89, 10.08], [1.32, 2.39, 2.54], [5.18, 1.93, 4.57], [3.06, 3.45, 4.1], [3.0, 9.03, 5.08], [8.84, 7.35, 8.46], [11.01, 5.74, 7.7], [5.08, 10.23, 4.09], [7.84, 0.69, 10.01], [8.55, 9.16, 9.95], [0.13, 0.42, 1.19], [2.28, 5.47, 1.61], [10.81, 0.96, 4.26], [1.67, 8.22, 9.74], [3.86, 2.81, 1.54], [5.65, 4.75, 4.27], [7.13, 2.95, 5.65], [1.25, 10.06, 3.15], [2.23, 6.92, 7.56], [3.58, 0.31, 5.87], [0.02, 8.37, 7.76], [4.88, 5.72, 1.87], [3.8, 5.07, 10.61], [4.11, 0.64, 0.13], [8.83, 7.05, 1.22], [6.95, 9.26, 2.72], [3.53, 7.51, 0.46], [8.51, 10.46, 1.12], [9.56, 7.26, 5.97], [1.59, 5.59, 4.2], [3.91, 9.47, 9.9], [0.54, 3.3, 4.88], [7.36, 5.78, 2.55], [0.59, 1.04, 10.07], [11.06, 6.49, 2.36], [5.45, 0.42, 9.02], [0.59, 8.22, 4.89], [2.33, 9.61, 7.54], [9.46, 8.25, 3.49], [8.94, 4.71, 1.08], [6.21, 9.99, 10.99]], "Si": [[10.08, 8.41, 4.97], [9.38, 3.18, 1.37], [6.58, 1.54, 9.42], [2.92, 2.42, 2.83], [6.46, 9.75, 6.72], [7.62, 10.69, 2.45], [4.25, 2.25, 0.04], [10.12, 7.11, 7.5], [1.87, 4.2, 4.96], [1.52, 6.29, 2.77], [4.34, 0.56, 4.45], [5.86, 5.92, 3.14], [7.79, 10.34, 10.77], [7.47, 1.67, 6.6], [4.9, 10.65, 10.29], [6.16, 3.19, 4.39], [9.51, 0.3, 4.94], [1.59, 8.3, 8.13], [1.55, 5.44, 7.7], [3.64, 5.95, 0.87], [6.05, 8.91, 4.01], [10.03, 7.71, 2.06], [2.79, 8.71, 10.78], [3.45, 9.87, 6.4], [0.8, 10.07, 1.58], [0.1, 2.39, 3.63], [1.81, 8.81, 4.03]]}}, "density": {"method": "The volume that VASP's r²SCAN+rVV10 gave after the learned potential's quench.", "known_error": "It was 4% from the measured density (root mean square) in 45 oxide glasses and dense films.", "g_per_cm3": 2.23}, "thermal_conductivity": {"method": "Calculated by the harmonic theory of Allen and Feldman, in r²SCAN+rVV10 without spin, by our plane-wave PAW DFT code. That relaxed the cell's atoms again at its volume, to 0.003 eV/Å, and found its force constants by perturbation theory, at 500 eV and Γ. They were interpolated to 4×4×4 wavevectors, with the long-ranged forces of the Born charges. A mode's diffusivity sums its couplings to the others by the heat flux, and we gave that sum's delta function a Gaussian's standard deviation of 1.7 meV, which is four spacings of the lower half of the modes. The modes have Bose–Einstein statistics, and the structure is frozen at every temperature. Anharmonicity, the long free paths of sound waves, any electrons' heat and a film's interfaces are left out.", "known_error": "It usually reads low, and it failed its check on films. For about 55 bulk oxide glasses at room temperature, it gave a median 0.8 of the measured value, and 0.65 to 1.1 for eight in ten. About a quarter of those were measured as diffusivities, which we multiplied by our own heat capacities. For 19 oxide and nitride films the median was 0.8 too, but that range was 0.5 to 1.6, and it predicted the changes between one laboratory's films no better than assuming none. In–Zn and In–Ga–Zn oxides read 0.45 to 0.75, and no oxide of Hf or Zr could be checked. Other temperatures are nearly unchecked, and the cold values can be much lower still, as Si₃N₄'s was at 100 K.", "at_300_k_w_per_m_k": 0.789, "along_x_y_and_z_at_300_k_w_per_m_k": [0.709, 0.908, 0.748], "by_temperature_w_per_m_k": {"100 K": 0.376, "150 K": 0.531, "200 K": 0.642, "250 K": 0.725, "300 K": 0.789, "400 K": 0.878, "500 K": 0.935, "600 K": 0.973}}, "dielectric_response": {"method": "Perturbation theory in r²SCAN+rVV10 by our DFT code, on a shifted 2×2×2 mesh, with the ions' part from the harmonic modes at Γ. One soft mode can dominate that part in a cell.", "known_error": "These weren't themselves checked against measurements. In 356 oxide cells both constants were a median 2% above those of a method in VASP, whose static constant erred by about 25% against measured oxides. That one was 1.6 to 1.8 times too high for five of nine films with much La or Zr, and only 0.4 to 0.6 of the four highest measured constants, those of Nb₂O₅, SrTa₂O₆, LaLuO₃ and a bismuth borate.", "electronic_dielectric_constant": 2.17, "static_dielectric_constant": 3.87, "mean_born_charges_e": {"B": 2.13, "O": -1.57, "Si": 3.19}}, "notes_on_the_results": {"caution": ["In this cell, as last relaxed in r²SCAN+rVV10 by our DFT code, boron has only two neighbours within 2 Å at 1 of 6 sites. The learned potential's fast quench often leaves such atoms, which a real glass needn't have. In r²SCAN+rVV10, cells with them typically have a harmonic mode at 1,800 to 2,100 cm⁻¹, which cells without them lack."]}, "run_times": ["r²SCAN+rVV10 relaxation, perturbation theory with a field and Allen–Feldman sums in our DFT code (96 atoms): 490 s on 16 vCPUs (AMD EPYC)."]}